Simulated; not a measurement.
{"formula": "Li2ScTiO4", "space_group": "Imm2", "property": "effective masses", "method": {"name": "r²SCAN+U without spin–orbit coupling or phonons, as the bare bands' conductivity masses, averaged over each edge's carriers at 300 K", "program": "The DFT code and BoltzTraP2 26.3.1"}, "notes": ["A carrier's mass is the harmonic mean over directions.", "The distance to the next band is the least at one k-point, among the states within 0.1 eV of the edge.", "The masses are averaged over magnetic domains.", "The moments are held in their order, which a real crystal may have lost at 300 K. Another order, even of nearly the same energy, can halve or double a heavy mass.", "These masses can depend strongly on the U, and with the same U two codes differed by a quarter in one of our tests. Real carriers in such a crystal may hop as small polarons, which are left out.", "The remaining notes are on the crystal's structure and ground state.", "r²SCAN+U can choose the wrong magnetic order, or give one to a crystal that really has none.", "A U can give moments to a compound with one d electron that really has none, as it does the metal SrVO₃, and VO₂, whose ions really pair.", "With a U, an order of the d orbitals can distort a crystal far more than it really does."], "caution": "Some of these results are doubtful; see the notes after them.", "structure": {"cell": {"a": 4.041, "b": 4.214, "c": 9.077}, "sites": [["Li", "2a", 0, 0, 0], ["Li", "2b", 0, 0.5, 0.2949], ["Sc", "2a", 0, 0, 0.5315], ["Ti", "2b", 0, 0.5, 0.767], ["O", "2a", 0, 0, 0.2869], ["O", "2a", 0, 0, 0.7629], ["O", "2b", 0, 0.5, 0.5358], ["O", "2b", 0, 0.5, 0.9968]], "relaxed_in": "r²SCAN+U (U = 1.4 eV on Ti)", "starting_structure": "a calculated one, made by putting other elements into a structure from the Materials Project or the Crystallography Open Database and relaxing it with the learned potential PET-OMat"}, "values": {"electron_mass_mₑ": 0.91, "electron_masses_by_direction_mₑ": {"along a": 0.59, "along b": 0.73, "along c": 4.3}, "electron_density_of_states_mass_mₑ": 1.2, "effective_density_of_conduction_states_at_300_K_per_cm3": 3.2e+19, "distance_to_the_next_conduction_band_of_its_spin_eV": 0.53, "hole_mass_mₑ": 13, "hole_masses_by_direction_mₑ": {"along b": 9.6, "along c": 10, "along a": 44}, "hole_density_of_states_mass_mₑ": 14, "effective_density_of_valence_states_at_300_K_per_cm3": 1.3e+21, "distance_to_the_next_valence_band_of_its_spin_eV": 2.69}, "ground_state": {"method": "r²SCAN+U", "program": "dft", "energy_above_hull_meV_per_atom": 6, "magnetic_order": "antiferromagnetic"}, "notes_on_the_results": {"notes": ["The gap of these bands, 0.99 eV, is well under HSE06's, 1.84, but HSE06 can overstate the gaps of such compounds, so either may be the nearer.", "The magnetic cell is twice as large as the crystal's primitive cell. That folds the bands, so the next band can be the same one, brought from another wavevector.", "The remaining notes are on the crystal's structure and ground state.", "The crystal's relaxation began in space group I-4m2 with 8 atoms in the primitive cell, and didn't keep that symmetry.", "The pattern of the opposed spins is in doubt, since the order that was lowest in rougher runs seems to lack a change of structure by which the ground state gained.", "Against the structure on which the magnetic orders were first compared, the lowest one's relaxation strains the crystal by up to 2.4% and shifts atoms by up to 0.21 Å."], "on_the_method": {"known_error": "We have no test on magnets or on bands as narrow as its holes', whose masses depend strongly on the functional and the U, and whose real carriers often hop as small polarons."}}, "run_times": {"this_property": ["r²SCAN+U single point with band energies, 5 runs (16 atoms, 256 k-points, spin-polarised): from 39 s (bands at 194 k-points) to 60 s (bands at 320 k-points) on 16 vCPUs (Intel Xeon), summing to 4.0 min.", "BoltzTraP2, band interpolation and Boltzmann transport (16 atoms, 4 bands, 724 irreducible k-points): 21 s on 4 vCPUs (AMD EPYC).", "Together these used 66 vCPU-minutes."]}}